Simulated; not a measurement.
{"formula": "Sr2PtSnO6", "space_group": "P2_1/c", "property": "lattice thermal conductivity", "of": {"temperature_K": 600}, "method": {"name": "the phonons' Boltzmann equation with three-phonon, four-phonon and isotope scattering, and wave-like tunnelling between branches, on forces from r²SCAN", "program": "The DFT code, phono3py 4.13 and FourPhonon 1.3, with our own scripts for the force constants", "known_error": "In our test of r²SCAN near 300 K on 7 crystals with such strongly damped phonons, it was typically a factor of 1.4 from the measured value, and mostly too low."}, "notes": ["The crystal is taken as perfectly ordered, and any mixing of its elements on one kind of site, as in a solid solution, would usually lower the conductivity, and greatly if their masses differ widely.", "The conductivity is a mean over directions, for the perfect lattice as it is at 0 K, whether or not that survives to this temperature.", "The force constants were fitted to the forces in 70 randomly displaced supercells, with Born charges found by perturbation theory with r²SCAN.", "The strongest bonds set the cubic forces' share, which says little of a loosely held atom.", "The carriers' medians are weighted by the heat that each mode carries, and that of the free path needn't be the product of the other two. These medians follow whichever modes still carry the heat, so more scattering can raise them.", "Branches are counted from the lowest at each wavevector.", "The phonons' mesh has 405 wavevectors, and a listed mode's share of the heat is that of all its equivalent wavevectors together. The modes nearest Γ also stand for the longer waves that the mesh misses, so their shares, and those of the lowest frequencies, depend on the mesh. The four-phonon rates are sampled at random, so the lifetime and share of a mode that is scattered mostly that way can be far off.", "Tunnelling between branches is in the conductivity, and is left out of the shares of the heat and of the medians.", "Wavevectors q are in the reciprocal axes of the conventional cell.", "The values leave out spin–orbit coupling.", "The remaining notes are on the crystal's structure and ground state.", "In our tests on compounds of Rh, Ir, Pd, Pt or Au with oxygen or a halogen, the gap in r²SCAN was typically 30 to 50% narrower than HSE06's, which may itself be too wide."], "caution": "Some of these results are doubtful; see the notes after them.", "structure": {"cell": {"a": 5.677, "b": 5.655, "c": 9.794, "beta": 125.27}, "sites": [["Sr", "4e", 0.2429, 0.0323, 0.7491], ["Pt", "2a", 0, 0, 0], ["Sn", "2d", 0.5, 0, 0.5], ["O", "4e", 0.1748, 0.2162, 0.462], ["O", "4e", 0.2453, 0.7132, 0.4616], ["O", "4e", 0.3209, 0.0115, 0.2483]], "relaxed_in": "r²SCAN", "starting_structure": "a calculated one from the Alexandria database"}, "values": {"conductivity_W_per_m_K": 2.1, "conductivity_by_axis_W_per_m_K": {"a": 2.2, "b": 2.1, "c": 2.2}, "isotopically_pure_conductivity_W_per_m_K": 2.1, "conductivity_in_100_nm_grains_W_per_m_K": 1.9, "conductivity_by_axis_within_one_100_nm_grain_W_per_m_K": {"a": 1.9, "b": 1.9, "c": 1.9}, "frequency_below_which_heat_is_carried_in_100_nm_grains_cm-1": {"50%": 71, "90%": 559}, "percent_of_heat_by_the_lowest_three_branches_in_100_nm_grains": 61, "lattice_thermal_diffusivity_mm2_per_s": 0.7, "isochoric_heat_capacity_MJ_per_m3_K": 3.04, "heat_carriers": {"median_free_path_nm": 8.9, "median_speed_km_per_s": 2.9, "median_lifetime_ps": 2.9, "percent_of_heat_capacity_that_carries_half_the_heat": 0.71}, "frequency_below_which_heat_is_carried_cm-1": {"50%": 61, "90%": 400}, "percent_of_heat_by_frequency_cm-1": {"0 to 100": 71, "100 to 200": 13, "200 to 300": 4, "300 to 400": 2, "400 to 500": 1, "500 to 600": 5, "over 600": 4}, "percent_of_heat_by_branch": {"1": 23, "2": 18, "3": 26, "4": 2, "5": 3, "6": 1, "7 to 60": 27}, "modes_that_carry_the_most_heat": [{"branch": 3, "at": "q = (1/9, 0, −1/5)", "equivalent_wavevectors": 2, "frequency_cm-1": 44, "speed_km_per_s": 5.7, "lifetime_ps": 13, "percent_of_heat": 4.3}, {"branch": 3, "at": "q = (1/9, 0, 0)", "equivalent_wavevectors": 2, "frequency_cm-1": 46, "speed_km_per_s": 5.7, "lifetime_ps": 11, "percent_of_heat": 3.8}, {"branch": 3, "at": "q = (0, 1/9, 0)", "equivalent_wavevectors": 2, "frequency_cm-1": 37, "speed_km_per_s": 5.6, "lifetime_ps": 13, "percent_of_heat": 3.7}, {"branch": 3, "at": "q = (0, 1/9, 1/5)", "equivalent_wavevectors": 4, "frequency_cm-1": 61, "speed_km_per_s": 5.5, "lifetime_ps": 5.6, "percent_of_heat": 2.9}, {"branch": 1, "at": "q = (1/9, 1/9, −1/5)", "equivalent_wavevectors": 4, "frequency_cm-1": 26, "speed_km_per_s": 2.7, "lifetime_ps": 17, "percent_of_heat": 2.1}, {"branch": 3, "at": "q = (1/9, 1/9, 0)", "equivalent_wavevectors": 4, "frequency_cm-1": 60, "speed_km_per_s": 5.6, "lifetime_ps": 4.0, "percent_of_heat": 2.1}, {"branch": 3, "at": "q = (1/9, 1/9, −1/5)", "equivalent_wavevectors": 4, "frequency_cm-1": 59, "speed_km_per_s": 5.7, "lifetime_ps": 3.7, "percent_of_heat": 2.0}, {"branch": 1, "at": "q = (0, 0, 1/5)", "equivalent_wavevectors": 2, "frequency_cm-1": 25, "speed_km_per_s": 3.1, "lifetime_ps": 16, "percent_of_heat": 1.6}], "heat_capacity_weighted_anharmonic_linewidth_percent_of_frequency": 7.0, "cubic_forces_at_classical_thermal_displacements_percent_of_harmonic": 23, "four_phonon_percent_of_heat_carrying_phonons_scattering": 16, "tunnelling_percent_of_conductivity": 31}, "ground_state": {"method": "r²SCAN", "program": "dft", "energy_above_hull_meV_per_atom": 31, "magnetic_order": "none"}, "notes_on_the_results": {"notes": ["The conductivity would be 15% higher without four-phonon scattering, and unchanged in the relaxation-time approximation.", "Our own correction for the longest sound waves, which phono3py's mesh samples poorly, gives 10% of the conductivity.", "The grains' walls are taken to scatter every phonon. The conductivity in grains includes 0.66 W/(m K) of tunnelling, which was calculated again with the walls' scattering added to the modes' widths. The values by axis within one grain include tunnelling.", "Tunnelling isn't calculated again for the mean values without four-phonon scattering and with one isotope of each element, but is held at 0.66 W/(m K).", "By the fitted force constants, the lowest optical mode at Γ is 96 cm⁻¹, with 51% of its kinetic energy on Sr, 23% on Pt, 14% on Sn and 12% on O; and the lowest mode of the waves that double the cell, at q = (0, 0, 1/2), is 61 cm⁻¹, moving the atoms mostly along a, with 34% of its kinetic energy on Sr, 30% on Pt, 20% on Sn and 15% on O. A mode can be low because its atoms are heavy, so these shares needn't show which atom is held most loosely.", "At 600 K its phonons are strongly damped. Heat then also shifts their frequencies, which is left out, and can change the value by a third or more.", "A separate calculation of its harmonic spectrum, by frozen waves, found no imaginary mode at its own wavevectors."]}, "run_times": {"this_property": ["Drawing of randomly displaced supercells: 2 s on 4 vCPUs (AMD EPYC).", "r²SCAN single point, 74 runs: from 7 s (60 atoms, 2×2×2 k-mesh) to 39 s (100 atoms, 6 k-points) on 16 vCPUs, summing to 22 min.", "r²SCAN DFPT permittivity and Born charges with their ground state (20 atoms, 96 k-points, further k-points of its own for the field's response): 89 s on 16 vCPUs (AMD EPYC).", "phono3py and FourPhonon, phonon Boltzmann transport with three-phonon scattering and randomly sampled four-phonon processes, after a fit of force constants to given forces (20 atoms, 405 three-phonon q-points): 5.8 min on 16 vCPUs (AMD EPYC).", "Together these used 7.9 vCPU-hours."]}}